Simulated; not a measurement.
{"formula": "AuTa2Se6", "space_group": "C2/m", "property": "orbital make-up of the electronic states", "method": {"name": "r²SCAN+rVV10, with Löwdin's projections of the states", "program": "our DFT code", "known_error": "In our tests on 61 crystals, our DFT code and VASP agreed within 0.05 eV on a centre and 1 point on a share nine times in ten, but another choice of orbitals often changes a share by 10 to 60% of itself, and typically moves a centre by 0.1 eV, or by 0.3 for an early metal's d and 0.7 for a metal's p."}, "notes": ["Our DFT code projects the states on free atoms' orbitals, made orthogonal by Löwdin's method, and our own script averages over energy, so counts and shares are approximate.", "A shell's centre is the mean energy of the middle 80% of its filled states, over all its element's atoms, and its marks are the means around their 10% and 90% points. Its count includes its share of the bonds, so a formally empty shell has one too.", "Energies are from the Fermi level, and states are counted down to −12 eV, or −17 for Ta 5d and Se 4p. A shell may have gaps between its marks, so its centre is a mean and needn't be a level. Weight in a distant band can pull a mark far out, and the centre too.", "Densities of states are of both spins, and are converged to about 5%, except beside narrow peaks and in dips. Those at the Fermi level are averaged over about 0.1 eV, so beside a steep edge they take in its tail.", "The rest of the states lies in shells that aren't named, such as most elements' outer s, or in no orbital, as between the atoms. Most metals' empty p shells aren't projected on, so their neighbours' counts and shares take in part of that weight.", "These states are calculated without spin–orbit coupling, which would split Au 5d, Se 4p and Ta 5d."], "structure": {"cell": {"a": 12.614, "b": 3.419, "c": 10.57, "beta": 115.99}, "sites": [["Au", "2a", 0, 0, 0], ["Ta", "4i", 0.3162, 0, 0.7063], ["Se", "4i", 0.0124, 0, 0.2444], ["Se", "4i", 0.2226, 0, 0.1322], ["Se", "4i", 0.3407, 0, 0.4594]], "relaxed_in": "r²SCAN+rVV10", "starting_structure": "a calculated one from the Alexandria database"}, "values": {"filled_shells": {"Au 5d": {"electrons_per_atom": 9.3, "centre_eV": -5.43, "lower_mark_eV": -6.7, "upper_mark_eV": -3.4}, "Ta 5d": {"electrons_per_atom": 3.8, "centre_eV": null, "lower_mark_eV": null, "upper_mark_eV": -1.2}, "Se 4p": {"electrons_per_atom": 4.3, "centre_eV": -3.62, "lower_mark_eV": -6.3, "upper_mark_eV": -1.5}}, "states_at_the_fermi_level_per_eV_per_atom": 0.31, "mean_states_per_eV_per_atom_in_ranges_from_the_fermi_level": {"−1.5 to 0 eV": 0.27, "−0.3 to 0 eV": 0.28, "0 to 0.3 eV": 0.33, "0 to 1.5 eV": 0.4}, "shares_at_the_fermi_level_percent": {"Se 4p": 51, "Ta 5d": 31, "Au 5d": 10, "the rest": 7}, "states_at_the_fermi_level_per_eV_per_atom_of_its_element": {"Au 5d": 0.29, "Ta 5d": 0.43, "Se 4p": 0.24}}, "ground_state": {"method": "r²SCAN+rVV10", "program": "our DFT code", "energy_above_hull_meV_per_atom": 19, "magnetic_order": "none"}, "notes_on_the_results": {"notes": ["Part of Ta 5d lies far down, among the s bands, which pull its lower mark down to −10.0 eV, and can pull its centre too, which comes out at −3.69 eV, so neither is given as a value.", "Within 1.5 eV of the Fermi level the density of states, per eV and atom and averaged over about 0.1 eV, is highest (0.61) at the upper end of that range. Within 1.5 eV of the Fermi level it is lowest (0.096) at −0.60 eV."]}, "run_times": {"this_property": ["Our DFT code, r²SCAN+rVV10 single point with density of states (9 atoms, 11×11×11 k-mesh, 20×20×20 k-mesh for the density of states): 3.4 min on 16 vCPUs (AMD EPYC)."]}}